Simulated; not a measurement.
{"formula": "AgPO3", "space_group": "P2_1/c", "property": "point defect", "of": {"defect": "Cd on Ag's site"}, "method": {"name": "HSE06 supercell at one k-point, with the atoms held where r²SCAN left them after a search in PBEsol, and corrected for its size", "program": "VASP 6.6.1, with our DFT code for the band gap and the permittivities, and pydefect 0.10.1 for the correction"}, "notes": ["Charges from +1 to −1 were calculated, in a supercell of 80 atoms whose images lie 10.4 Å apart. There, at one mean-value k-point, away from Γ, VASP relaxed eleven defect structures with PBEsol, and then, with r²SCAN, the best at each charge that the defect held. A relaxation stops, often at its first step in the second functional, once it is predicted to gain under 4 meV more in the first or 8 meV in the second, and that gain is counted. One that runs out of steps may have up to 50 meV left. The size correction (after Kumagai and Oba) uses a static permittivity of 7.1 to 10.5 by axis.", "Only the nearest neighbours are listed, so longer bonds may be left out.", "The remaining notes are on the crystal's structure and ground state.", "A crystal with this formula and space group has been made, but this one began from another, predicted structure, and needn't have the same arrangement of atoms.", "r²SCAN puts Cu's and Ag's filled d levels too high, so such a compound's gap is typically 0.8 to 1.5 eV too narrow, and can close."], "caution": "Some of these results are doubtful; see the notes after them.", "values": {"host_band_gap_eV": 3.82, "stable_charges": null, "transition_levels": [{"charges": "+1/-1", "above_valence_band_eV": null, "below_conduction_band_eV": null}]}, "structure": {"cell": {"a": 5.825, "b": 4.278, "c": 11.272, "beta": 109.72}, "sites": [["Ag", "4e", 0.1685, 0.139, 0.4222], ["P", "4e", 0.3563, 0.6277, 0.6709], ["O", "4e", 0.1174, 0.4928, 0.6679], ["O", "4e", 0.4335, 0.6309, 0.2868], ["O", "4e", 0.3842, 0.7256, 0.0565]], "relaxed_in": "r²SCAN", "starting_structure": "a calculated one from the Alexandria database"}, "ground_state": {"method": "r²SCAN", "program": "our DFT code", "energy_above_hull_meV_per_atom": 14, "magnetic_order": "none"}, "notes_on_the_results": {"notes": ["VASP then ran HSE06 on three of the defect's structures and on the perfect cell, with the atoms held. Those are the states that were stable in r²SCAN or might become so, and the hybrid hasn't tested any other charge. The valence-band top is the perfect cell's highest level, moved by r²SCAN's step from its k-point to the true top, and the gap of 3.8 eV is HSE06's by our DFT code.", "As the Fermi level rises through the gap, the defect's charge seems to go from +1 to −1. (+1/−1) isn't settled: at a charge of 0, the study in r²SCAN, with self-interaction taken out, traps its electron, and the hybrid binds it less than that study does, and by under 0.6 eV if at all, on a structure from that study. Whatever that state's energy, the charges +1 and −1 cross 3.34 eV above the valence-band top and 0.48 eV below the conduction-band bottom, so the donor level is at least that deep. The charge of −1 may not be stable at all, since the state at a charge of 0 may lie lower.", "Counting from the valence-band top, the study from r²SCAN's energies, in the same gap, has (+1/0) at 2.77 eV; (0/−1) unsettled at 3.67 eV. That study's energy at a charge of 0 isn't plain r²SCAN's, whose self-interaction tends to spread a carrier. The trapped electron's energy is taken from its orbital, as calculated in the same structure without that carrier. Not all of that study's levels are settled.", "At a charge of +1, it has 5 O at 2.16 to 2.52 Å, where Ag had 3 O at 2.24 to 2.56 Å, and lies 0.6 Å off the site. At a charge of −1, it has 5 O at 2.49 to 3.00 Å and 1 Ag at 2.76 Å, where Ag had 5 O at 2.24 to 3.16 Å, and lies 0.3 Å off the site.", "With self-interaction taken out, the study in r²SCAN traps an electron 1.06 eV from the conduction-band bottom, at a charge of 0. Methods can differ by half an eV or more on such a carrier, even on one structure.", "These further numbers aren't settled. A state at a charge of 0 isn't counted, since a carrier is bound less than in r²SCAN with its self-interaction taken out. If it is counted, then by HSE06's own states, at +1, 0 and −1, the metastable (+1/0) lies 0.39 eV below the conduction-band bottom.", "HSE06 often makes so wide a gap too narrow, by a few tenths of an eV or, in the widest, by over 2 eV, so levels may lie further from one edge or both than is given, and one just inside the true gap may be missed.", "The remaining notes are on the crystal's structure and ground state.", "The crystal's relaxation moved far from the starting structure.", "The crystal lies 14 meV per atom above another structure of this formula, a measured one (COD 2229539) in space group P2_1/c too but with its atoms arranged differently."], "on_the_method": {"known_error": "Twenty donors' levels were 0.13 eV from measured ones on average, but the eight deeper than 0.1 eV were 0.3 off and the worst 1.2."}}, "run_times": {"this_property": ["Our DFT code, r²SCAN single point (20 atoms, 36 k-points): 13 s on 4 vCPUs (Intel Xeon).", "Our DFT code, r²SCAN single point (20 atoms, 150 k-points): 10 s on 16 vCPUs (Intel Xeon).", "Our DFT code, HSE06 single point (20 atoms, 40 k-points): 70 s on 16 vCPUs (Intel Xeon).", "Our DFT code, r²SCAN single point with band energies (20 atoms, 80 k-points, bands at 4 k-points): 25 s on 4 vCPUs (Intel Xeon).", "Our DFT code, r²SCAN DFPT Γ-point phonons, permittivity and Born charges with their ground state (20 atoms, 60 k-points, further k-points of its own for the field's response): 87 s on 16 vCPUs (Intel Xeon).", "pydefect, finite-size charge corrections, 17 runs: 1 to 3 s each on 4 vCPUs, summing to 30 s.", "Its runs, timed or not, include those on the perfect crystal, and the semilocal search for the defect's structures."]}}